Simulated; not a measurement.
{"material": "amorphous SiO₂/largely crystalline HfO₂ with an oxide layer of 50% Pr and 50% W", "family": "dipole layers between amorphous silica and largely crystalline hafnia", "design": {"dopant": "Pr", "codopant": "W", "share": 50}, "added_cations_1e14_per_cm2": {"Pr": 3.63, "W": 3.63}, "method": "Learned potentials made this structure. NEP89 quenched the two films, and PET-MAD relaxed them, and then, with every mass set to 25 u, melted the middle of the stack at 5000 K, held it at 3200 K for 4.5 ps, cooled it to 1400 K in 9 ps and then to 100 K, and relaxed it. r²SCAN in our DFT code at 500 eV (PAW, Γ point, dipole correction) then relaxed it for up to 12 steps, towards 0.12 eV/Å. Atoms tagged 0 stayed where the potentials put them, and those tagged 2 moved as one body. The undoped stacks' and crystalline oxides' values were calculated beforehand in our DFT code, with the same PAW files. A threshold shift is the vacuum step of a blank, which is the same stack with a layer of HfO₂, less this stack's. The learned potential is poor for open 4f shells, so it melted La in place of Pr, and only the DFT relaxation tells the two apart. There Pr is trivalent, with its 4f electrons held in the core, so their levels are left out of the gap.", "check_against_measurements": "This method missed its check: for six elements, differences between mean shifts were 0.32 V off, where 0.25 was allowed and predicting no change gives 0.44. That supports a large change's direction, and not its size. The other quantities are unchecked. No measured shift was compared for Pr. No measured shift was compared for W.", "limits": "There is no silicon channel, gate metal or fixed charge, and the layer was put at the interface by hand. The potentials have no explicit long-range electrostatics. PET-MAD's energies favour large dipoles more than r²SCAN's do, so it probably exaggerates differences between layers. The slab's free faces can set its gap. The melt's height is fixed by an assumed volume for each oxide, which the added thickness mostly repeats.", "note": "This is one small glass. Its step scatters from glass to glass by 0.6 to 1.2 V, depending on the layer, so only the mean of many is a prediction. A state's shares are as our DFT code divides it among the atoms, and another division would give other shares.", "caution": "Some of these results are doubtful; see the notes after them.", "zero_of_the_shifts": "The blank only adds HfO₂ to HfO₂, which should shift nothing, yet its vacuum step lies 0.26 ± 0.05 V from that of the stack with no layer, for an unknown cause. So the zero of these shifts is unsure by about that much, and those from the blank were mostly more negative than the measured ones.", "threshold_shift_of_all_cells_V": {"mean": -0.408, "standard_error": 0.081, "cells": 127, "mean_from_the_stack_with_no_layer": -0.145}, "r2SCAN": {"vacuum_step_hafnia_less_silica_eV": 0.62, "slab_gap_eV": 3.005, "highest_filled_state_shares": {"O": 0.95, "Si": 0.0, "Hf": 0.05, "Pr": 0.0, "W": 0.0}, "lowest_empty_state_shares": {"O": 0.61, "Si": 0.27, "Hf": 0.0, "Pr": 0.03, "W": 0.09}, "threshold_shift_V": -2.081, "largest_force_left_eV_per_angstrom": 0.582, "dopants": {"Pr": {"effective_coordination_number": 5.12, "oxygen_bond_angstrom": 2.406, "share_of_its_oxygens_on_Si": 0.21, "share_of_its_oxygens_on_Hf": 0.32}, "W": {"effective_coordination_number": 3.98, "oxygen_bond_angstrom": 1.785, "share_of_its_oxygens_on_Si": 0.06, "share_of_its_oxygens_on_Hf": 0.31}}, "Si_O_Si_bridges": 45, "oxygens_on_one_Si": 5, "O_O_bonds": 0}, "structure_from_the_learned_potentials": {"cell_angstrom": [10.5, 10.5, 30.0], "elements": "O Si O O O O O O O O O O O Si Si Si O O Si Si O O O O Si Si O Si Si O Si O Si O O O O Si O Si Si O O O Si O O O O O Si O O O O O O O Si O Si O Si O O Si Si Si Si O O O Hf O O Hf Hf O O O O O O O O O O O O Hf O O O Hf O Hf O O O O O O Hf O Hf O O Hf Hf Hf O O Hf O O O Hf Hf O O O O Hf O Hf Hf O Hf O Hf O Hf O O Hf Hf O O O Hf O O O Hf O O Pr Pr O O O Pr O W O O O O O O O O W W O O Pr O W O", "tags": "01100111000100001100110111110001100100111000001010010110000111100011001111121122222111212221111211212221112211212222112211212122112221122211121211111111111111111111111111", "positions_angstrom": [[9.02, 7.674, 6.007], [7.409, 7.617, 13.474], [2.986, 7.216, 10.783], [6.569, 7.898, 8.617], [5.704, 0.952, 7.659], [0.753, 0.799, 11.781], [8.473, 4.91, 11.782], [2.289, 1.681, 9.96], [7.184, 9.766, 6.069], [5.627, 4.313, 5.441], [6.888, 3.154, 7.326], [0.556, 3.398, 11.864], [9.786, 10.264, 5.967], [10.114, 6.482, 6.345], [3.222, 9.884, 6.287], [6.782, 3.162, 5.698], [8.947, 7.47, 12.938], [8.144, 1.86, 14.48], [4.653, 4.762, 6.707], [9.652, 3.538, 5.982], [5.99, 5.921, 10.439], [10.431, 8.928, 11.553], [3.261, 10.345, 7.839], [5.837, 2.522, 9.726], [6.825, 5.205, 11.708], [2.477, 6.209, 9.657], [1.864, 9.652, 9.918], [9.685, 7.478, 11.519], [9.175, 4.836, 8.604], [6.327, 1.685, 5.207], [5.993, 0.391, 6.135], [7.102, 9.751, 10.332], [1.285, 9.8, 11.405], [0.166, 2.249, 5.84], [3.303, 5.57, 6.282], [0.162, 6.168, 11.428], [5.41, 5.811, 7.673], [2.508, 6.942, 6.699], [4.797, 8.881, 11.595], [6.51, 2.296, 11.194], [7.814, 8.683, 9.315], [2.224, 7.022, 8.292], [3.272, 8.268, 6.207], [9.987, 6.098, 7.937], [8.67, 9.215, 6.498], [1.891, 0.118, 5.666], [8.661, 7.65, 10.267], [4.352, 3.371, 7.543], [5.83, 0.902, 11.892], [10.084, 5.055, 5.535], [0.534, 0.724, 6.37], [9.936, 4.216, 9.825], [1.067, 7.062, 5.988], [0.077, 1.513, 17.221], [8.075, 1.988, 11.296], [8.748, 9.251, 8.119], [8.274, 3.358, 5.126], [9.363, 3.619, 7.565], [5.638, 2.512, 8.132], [2.842, 2.193, 12.64], [6.106, 9.811, 11.637], [6.179, 3.724, 11.968], [10.054, 4.595, 11.349], [4.597, 10.316, 5.567], [0.81, 0.624, 7.999], [6.348, 6.304, 8.873], [1.748, 2.194, 11.505], [3.465, 8.086, 12.055], [2.168, 0.381, 8.889], [7.698, 5.417, 8.868], [7.009, 9.158, 12.857], [2.402, 4.708, 9.841], [0.313, 7.672, 19.628], [5.366, 0.502, 15.899], [7.266, 8.935, 21.233], [1.998, 0.808, 24.441], [2.047, 10.386, 20.728], [3.699, 6.239, 21.099], [3.747, 7.207, 24.873], [3.747, 10.014, 24.814], [7.246, 10.016, 24.821], [7.249, 1.957, 24.872], [3.748, 4.764, 24.819], [1.904, 3.682, 19.207], [9.022, 3.635, 19.214], [5.544, 8.779, 19.4], [8.987, 4.811, 22.865], [1.985, 8.948, 19.348], [8.996, 7.532, 23.058], [8.996, 0.81, 24.444], [5.496, 10.059, 22.86], [5.904, 3.615, 15.058], [1.994, 6.463, 19.184], [5.521, 10.258, 20.796], [0.211, 8.937, 21.232], [1.998, 6.059, 24.446], [7.279, 3.673, 21.171], [7.258, 6.155, 20.631], [8.986, 10.06, 22.86], [8.585, 4.577, 15.478], [7.245, 4.766, 24.827], [5.496, 4.81, 22.865], [5.498, 0.809, 24.445], [5.541, 3.604, 19.243], [5.423, 5.028, 20.753], [3.741, 8.945, 21.227], [3.747, 1.955, 24.871], [0.248, 3.395, 23.346], [0.21, 2.282, 19.433], [1.98, 5.044, 20.729], [1.995, 4.806, 22.863], [4.098, 8.964, 17.399], [3.749, 8.644, 23.343], [1.998, 2.28, 23.054], [5.498, 7.532, 23.06], [1.995, 10.055, 22.858], [3.647, 7.671, 19.592], [9.06, 5.05, 20.652], [0.245, 10.014, 24.811], [0.248, 7.207, 24.871], [8.938, 1.13, 19.232], [0.255, 0.928, 20.937], [0.248, 8.644, 23.342], [3.543, 7.133, 13.364], [7.247, 3.4, 23.349], [8.937, 10.236, 20.741], [7.249, 7.208, 24.874], [3.748, 3.396, 23.345], [0.227, 3.646, 21.156], [7.354, 2.429, 19.483], [0.249, 1.955, 24.87], [8.996, 6.061, 24.449], [5.5, 2.282, 23.06], [5.086, 6.257, 19.079], [7.272, 7.596, 19.208], [5.498, 6.06, 24.45], [8.998, 2.284, 23.058], [0.246, 4.765, 24.817], [1.978, 1.181, 19.089], [3.567, 2.484, 19.212], [3.723, 3.683, 21.087], [1.997, 7.529, 23.056], [3.856, 0.97, 20.732], [7.247, 8.649, 23.346], [10.187, 0.034, 14.736], [5.568, 0.856, 18.742], [8.97, 0.549, 12.795], [9.083, 6.865, 16.433], [7.325, 2.734, 17.269], [2.841, 4.45, 14.524], [3.619, 6.444, 16.244], [5.311, 4.972, 17.217], [2.364, 9.214, 12.441], [0.563, 0.07, 16.296], [7.051, 9.155, 17.344], [2.257, 0.348, 15.816], [8.978, 8.778, 19.312], [6.569, 6.365, 12.835], [7.132, 0.979, 20.913], [0.214, 8.978, 17.053], [3.862, 2.92, 17.212], [9.4, 6.353, 18.903], [7.556, 3.146, 15.556], [2.702, 6.172, 14.78], [7.178, 6.417, 17.559], [7.449, 7.625, 15.03], [3.701, 2.097, 15.006], [0.248, 6.217, 21.064], [5.508, 10.023, 17.397], [1.021, 6.555, 15.079]]}, "structure_after_r2SCAN": {"cell_angstrom": [10.5, 10.5, 30.0], "elements": "O Si O O O O O O O O O O O Si Si Si O O Si Si O O O O Si Si O Si Si O Si O Si O O O O Si O Si Si O O O Si O O O O O Si O O O O O O O Si O Si O Si O O Si Si Si Si O O O Hf O O Hf Hf O O O O O O O O O O O O Hf O O O Hf O Hf O O O O O O Hf O Hf O O Hf Hf Hf O O Hf O O O Hf Hf O O O O Hf O Hf Hf O Hf O Hf O Hf O O Hf Hf O O O Hf O O O Hf O O Pr Pr O O O Pr O W O O O O O O O O W W O O Pr O W O", "tags": "01100111000100001100110111110001100100111000001010010110000111100011001111121122222111212221111211212221112211212222112211212122112221122211121211111111111111111111111111", "positions_angstrom": [[9.02, 7.674, 6.007], [7.311, 7.667, 13.438], [2.997, 7.304, 10.73], [6.569, 7.898, 8.617], [5.704, 0.952, 7.659], [0.746, 0.885, 11.749], [8.424, 4.944, 11.776], [2.294, 1.699, 9.92], [7.184, 9.766, 6.069], [5.627, 4.313, 5.441], [6.888, 3.154, 7.326], [0.507, 3.435, 11.862], [9.786, 10.264, 5.967], [10.114, 6.482, 6.345], [3.222, 9.884, 6.287], [6.782, 3.162, 5.698], [8.896, 7.542, 13.032], [8.545, 2.413, 14.246], [4.653, 4.762, 6.707], [9.652, 3.538, 5.982], [5.925, 5.886, 10.389], [10.417, 8.973, 11.605], [3.261, 10.345, 7.839], [5.792, 2.548, 9.714], [6.782, 5.232, 11.673], [2.502, 6.236, 9.667], [1.793, 9.674, 9.909], [9.647, 7.54, 11.609], [9.175, 4.836, 8.604], [6.327, 1.685, 5.207], [5.993, 0.391, 6.135], [7.156, 9.832, 10.275], [1.247, 9.87, 11.412], [0.166, 2.249, 5.84], [3.303, 5.57, 6.282], [0.104, 6.218, 11.507], [5.41, 5.811, 7.673], [2.508, 6.942, 6.699], [4.82, 9.048, 11.365], [6.548, 2.369, 11.141], [7.818, 8.692, 9.323], [2.224, 7.022, 8.292], [3.272, 8.268, 6.207], [9.987, 6.098, 7.937], [8.67, 9.215, 6.498], [1.891, 0.118, 5.666], [8.631, 7.684, 10.332], [4.352, 3.371, 7.543], [5.944, 0.983, 11.887], [10.084, 5.055, 5.535], [0.534, 0.724, 6.37], [9.96, 4.295, 9.836], [1.067, 7.062, 5.988], [0.031, 1.7, 16.487], [8.116, 2.13, 11.136], [8.748, 9.251, 8.119], [8.274, 3.358, 5.126], [9.363, 3.619, 7.565], [5.638, 2.512, 8.132], [2.884, 2.399, 12.527], [6.159, 9.905, 11.57], [6.142, 3.755, 11.941], [10.016, 4.644, 11.374], [4.597, 10.316, 5.567], [0.81, 0.624, 7.999], [6.348, 6.304, 8.873], [1.745, 2.279, 11.457], [3.531, 8.254, 11.919], [2.168, 0.381, 8.889], [7.698, 5.417, 8.868], [6.985, 9.213, 12.811], [2.395, 4.741, 9.882], [0.714, 8.959, 19.129], [5.715, 1.26, 15.476], [7.679, 10.186, 20.804], [2.38, 2.087, 24.028], [2.435, 11.614, 20.305], [4.092, 7.508, 20.724], [4.129, 8.486, 24.46], [4.129, 11.293, 24.4], [7.628, 11.295, 24.408], [7.631, 3.236, 24.458], [4.129, 6.044, 24.405], [2.243, 4.962, 18.82], [9.422, 4.931, 18.813], [5.976, 9.799, 19.0], [9.369, 6.09, 22.452], [2.388, 10.228, 18.87], [9.378, 8.812, 22.644], [9.378, 2.09, 24.03], [5.878, 11.338, 22.446], [6.382, 4.368, 14.714], [2.354, 7.707, 18.783], [5.92, 11.396, 20.338], [0.636, 10.204, 20.781], [2.38, 7.338, 24.032], [7.672, 4.931, 20.762], [7.582, 7.406, 20.293], [9.368, 11.339, 22.446], [9.066, 5.211, 15.163], [7.627, 6.046, 24.414], [5.878, 6.09, 22.451], [5.88, 2.089, 24.032], [5.928, 4.677, 18.811], [5.76, 6.226, 20.299], [4.128, 10.203, 20.772], [4.129, 3.234, 24.458], [0.63, 4.675, 22.932], [0.596, 3.597, 19.267], [2.364, 6.352, 20.341], [2.377, 6.086, 22.45], [4.492, 9.756, 17.039], [4.131, 9.924, 22.929], [2.38, 3.56, 22.64], [5.879, 8.811, 22.647], [2.377, 11.335, 22.445], [4.021, 8.847, 19.121], [9.41, 6.331, 20.293], [0.627, 11.294, 24.398], [0.63, 8.486, 24.458], [9.429, 2.433, 18.896], [0.672, 2.211, 20.692], [0.63, 9.923, 22.928], [3.76, 7.341, 13.224], [7.629, 4.68, 22.935], [9.358, 11.506, 20.359], [7.631, 8.488, 24.46], [4.13, 4.675, 22.932], [0.592, 4.941, 20.802], [7.768, 3.667, 19.124], [0.631, 3.235, 24.457], [9.378, 7.34, 24.035], [5.882, 3.562, 22.646], [5.199, 7.223, 18.583], [7.8, 8.793, 18.854], [5.88, 7.339, 24.036], [9.379, 3.563, 22.644], [0.628, 6.044, 24.403], [2.223, 2.458, 18.69], [3.876, 3.722, 18.796], [4.088, 4.935, 20.667], [2.379, 8.809, 22.642], [4.272, 2.184, 20.161], [7.629, 9.929, 22.932], [10.42, -0.144, 14.356], [6.055, 1.682, 18.239], [8.962, 0.759, 12.77], [9.361, 7.455, 16.193], [7.708, 3.566, 16.964], [2.773, 4.822, 14.349], [3.659, 6.89, 16.034], [5.794, 6.035, 16.744], [2.414, 9.33, 12.375], [0.83, 0.306, 15.859], [7.474, 9.947, 16.855], [2.472, 0.875, 15.413], [9.392, 10.095, 18.901], [6.515, 6.468, 12.688], [7.492, 2.202, 20.468], [0.603, 9.311, 16.896], [4.206, 3.832, 16.814], [9.722, 7.621, 18.556], [7.98, 3.814, 15.238], [2.74, 6.55, 14.599], [7.557, 7.27, 17.509], [7.146, 7.57, 14.99], [3.88, 2.691, 14.819], [0.61, 7.488, 20.62], [5.924, 10.826, 17.0], [1.083, 7.078, 14.795]]}, "notes_on_the_results": {"known_limit": "Where our DFT code holds a lanthanide's 4f shell in the core, it uses pslibrary's PAW files with an added f projector. That projector was set by agreement with VASP, so a repeat in VASP isn't wholly independent. "}, "run_times": ["melt and quench of 2 cells with the learned potential PET-MAD, 64 runs (170 atoms): 2,576 to 5,684 s each on 4 vCPUs (AMD EPYC, Intel Xeon).", "r²SCAN relaxation in our DFT code, 128 runs (170 atoms): 158 to 1,750 s each on 16 vCPUs (AMD EPYC, Intel Xeon).", "HSE06 single point in our DFT code, 4 runs (170 atoms): 580 to 999 s each on 16 vCPUs (AMD EPYC, Intel Xeon)."]}